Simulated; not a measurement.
{"formula": "Sr2TaN3", "space_group": "C2/c", "property": "point defect", "of": {"defect": "S on N's site", "site": ["N", "8f", 0.1714, 0.3373, 0.3745]}, "method": {"name": "HSE06 supercell at one k-point, with the atoms held where r²SCAN left them after a search in PBEsol, and corrected for its size", "program": "VASP 6.6.1, with our DFT code for the band gap and the permittivities, and pydefect 0.10.1 for the correction", "known_error": "Twenty donors' levels were 0.13 eV from measured ones on average, but the eight deeper than 0.1 eV were 0.3 off and the worst 1.2."}, "notes": ["Only the nearest neighbours are listed, so longer bonds may be left out.", "The remaining notes are on the crystal's structure and ground state.", "The gap in r²SCAN is typically 20 to 30% too narrow, by our tests."], "caution": "Some of these results are doubtful; see the notes after them.", "structure": {"cell": {"a": 6.014, "b": 11.276, "c": 12.593, "beta": 92.23}, "sites": [["Sr", "8f", 0.2309, 0.116, 0.4234], ["Sr", "8f", 0.2445, 0.2013, 0.8594], ["Ta", "8f", 0.2347, 0.4982, 0.3364], ["N", "4e", 0, 0.5822, 0.25], ["N", "4e", 0, 0.9999, 0.25], ["N", "8f", 0.1714, 0.3373, 0.3745], ["N", "8f", 0.2117, 0.0934, 0.0411]], "relaxed_in": "r²SCAN", "starting_structure": "a measured one from the Crystallography Open Database"}, "values": {"host_band_gap_eV": 3.51, "stable_charges": [1, 0, -1, -2], "transition_levels": [{"charges": "+1/0", "above_valence_band_eV": 2.54, "below_conduction_band_eV": 0.98}, {"charges": "0/-1", "above_valence_band_eV": 2.93, "below_conduction_band_eV": 0.58}, {"charges": "-1/-2", "above_valence_band_eV": 3.35, "below_conduction_band_eV": 0.16}]}, "ground_state": {"method": "r²SCAN", "program": "our DFT code", "energy_above_hull_meV_per_atom": 0, "magnetic_order": "none"}, "notes_on_the_results": {"notes": ["Charges from +1 to −3 were calculated, in a supercell of 72 atoms whose images lie 10.6 Å apart. There, at one mean-value k-point, away from Γ, VASP relaxed 20 defect structures with PBEsol, and then, with r²SCAN, the best at each charge that the defect held. A relaxation stops, often at its first step in the second functional, once it is predicted to gain under 4 meV more in the first or 8 meV in the second, and that gain is counted. One that runs out of steps may have up to 50 meV left. The size correction (after Kumagai and Oba) uses a static permittivity of 12.4 to 15.8 by axis. Of three sites it is on the one that is lowest at a charge of +1, by 1.34 and 2.01 eV in PBEsol. Its other charges were started only there, and on another site its levels may differ. Of the four sites that N has, only three were calculated.", "VASP then ran HSE06 on five of the defect's structures and on the perfect cell, with the atoms held. Those are the states that were stable in r²SCAN or might become so, and the hybrid hasn't tested any other charge. The valence-band top is the perfect cell's highest level, moved by r²SCAN's step from its k-point to the true top, and the gap of 3.5 eV is HSE06's by our DFT code. These values leave out spin–orbit coupling, which hardly changes the ground state's gap.", "As the Fermi level rises through the gap, the defect's charge goes from +1 to 0, then −1, then −2. (+1/0) lies 2.54 eV above the valence-band top and 0.98 eV below the conduction-band bottom. (0/−1) lies 2.93 eV above the valence-band top and 0.58 eV below the conduction-band bottom. (−1/−2) lies 3.35 eV above the valence-band top and 0.16 eV below the conduction-band bottom.", "Counting from the valence-band top, the study from r²SCAN's energies, in the same gap, has (+1/0) at 2.50 eV; (0/−1) at 2.95 eV; (−1/−2) at 3.30 eV.", "At a charge of +1, it has 1 Ta at 2.33 Å and 4 Sr at 2.74 to 3.06 Å, where N had 1 Ta at 1.92 Å and 4 Sr at 2.59 to 3.04 Å. At a charge of 0, with one unpaired electron and 51% of the atoms' spin on one Ta, it has 1 Ta at 2.39 Å and 5 Sr at 2.68 to 3.12 Å, where N had 1 Ta at 1.92 Å and 4 Sr at 2.59 to 3.04 Å, and lies 0.5 Å off the site. At a charge of −1, it has 1 Ta at 2.44 Å and 5 Sr at 2.67 to 3.05 Å, where N had 1 Ta at 1.92 Å and 4 Sr at 2.59 to 3.04 Å, and lies 0.5 Å off the site. At a charge of −2, with one unpaired electron and 52% of the atoms' spin on two Ta, it has 1 Ta at 2.47 Å and 5 Sr at 2.66 to 3.05 Å, where N had 1 Ta at 1.92 Å and 4 Sr at 2.59 to 3.04 Å, and lies 0.5 Å off the site.", "That near the conduction-band bottom, and at so high a charge, (−1/−2) may not lie in the gap at all, given the error of the correction for the cell's size.", "In r²SCAN another spin lay about as low at a charge of −1. The hybrid wasn't run with that spin, so such a charge may be more stable than it seems here.", "In the study in r²SCAN, the last electron at a charge of −2 is bound hardly more deeply, if at all, than one that traps itself in the perfect crystal, which gains perhaps 0.22 eV with its self-interaction avoided. So it may belong or pass to the host, and that charge may not be stable. HSE06 often makes so wide a gap too narrow, by a few tenths of an eV or, in the widest, by over 2 eV, so levels may lie further from one edge or both than is given, and one just inside the true gap may be missed.", "The remaining notes are on the crystal's structure and ground state.", "An estimate puts this formula's other structure higher. It rests on a stored DFT result in our DFT code's r²SCAN+rVV10, shifted by a fit to the scale of our DFT code's r²SCAN. Only the shift depends on a structure that a learned potential relaxed."]}, "run_times": {"this_property": ["Our DFT code, r²SCAN single point (24 atoms, 24 k-points): 18 s on 4 vCPUs (AMD EPYC).", "Our DFT code, HSE06 single point with band energies (24 atoms, 24 k-points, bands at 6 k-points): 3.8 min on 16 vCPUs (AMD EPYC).", "Our DFT code, r²SCAN single point with band energies (24 atoms, 50 k-points, bands at 4 k-points): 10 s on 16 vCPUs (AMD EPYC).", "Our DFT code, r²SCAN DFPT Γ-point phonons, permittivity and Born charges with their ground state (24 atoms, 40 k-points, further k-points of its own for the field's response): 67 s on 16 vCPUs (AMD EPYC).", "pydefect, finite-size charge corrections, 26 runs: 2 to 5 s each on 4 vCPUs, summing to 62 s.", "Its runs, timed or not, include those on the perfect crystal, and the semilocal search for the defect's structures."]}}